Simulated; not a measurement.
{"formula": "TlCl", "space_group": "Pm-3m", "property": "relaxed structure and ground state", "method": {"name": "HSEsol", "program": "dft", "in_general": "The crystal is relaxed with density functional theory in a plane-wave PAW code, using HSEsol, a hybrid of PBEsol with a quarter of exact exchange at short range, with spin. DFT starts from a learned potential's guess (PET-MAD or PET-OMat) where that lies near the starting structure, and from the starting structure too where the guess goes far. A few collinear magnetic orders are tried wherever a moment survives, and the relaxation keeps the starting symmetry unless such an order lowers it. All this is at 0 K, for perfectly ordered crystals, without zero-point energy, spin–orbit coupling, a Hubbard U or long-range dispersion forces. Here r²SCAN relaxes each crystal first and searches its magnetic orders. HSEsol then relaxes it again on a coarser k-mesh, and its energy is corrected to the usual mesh by the change that r²SCAN shows between the two. In HSE06, where we tested it, that leaves an error of about 2 meV per atom in an insulator, and up to 20 in a metal. Where both functionals give a crystal no moments and a gap of over 0.15 eV, and r²SCAN shows that the coarser mesh displaces its structure, that is corrected in the same way.", "caveats": ["Spin–orbit coupling, which is left out, may narrow this gap. In our tests on 202 insulators with thallium, pooled over methods from PBE and r²SCAN to hybrids and G₀W₀, it took 0.15 eV off the gap in the median, and up to 1.0.", "HSEsol keeps HSE06's screening length, which HSE06's authors chose partly by its agreement with 13 solids' measured band gaps, and this crystal may have been among them."]}, "values": {"volume_Å3_per_atom": 27.1, "density_g_per_cm3": 7.35, "formation_energy_eV_per_atom": -1.006, "band_gap_eV": 2.58, "least_direct_gap_eV": 2.58, "magnetic_order": "none"}, "structure": {"cell": {"a": 3.784}, "sites": [["Tl", "1a", 0, 0, 0], ["Cl", "1b", 0.5, 0.5, 0.5]], "relaxed_in": "HSEsol", "starting_structure": "a measured one from the Crystallography Open Database", "before_relaxation": {"space_group": "Pm-3m", "cell": {"a": 3.834}, "sites": [["Tl", "1a", 0, 0, 0], ["Cl", "1b", 0.5, 0.5, 0.5]]}}, "measured": ["Measured at an unlisted temperature: a = 3.834 Å (Wyckoff, Crystal Structures, volume 1, 1963; COD 9008794). That cell is probably in the old kX units, and so may be 0.2% too short. The relaxed volume is 3.9% smaller."], "notes_on_the_results": {"notes": ["Relaxed TlCl: space group Pm-3m, 2 atoms in the primitive cell, 27.10 Å³ per atom, 7.35 g/cm³", "Neighbours: Tl has 8 Cl at 3.28 Å and 6 Tl at 3.78 Å [TlCl₈ cube]. Cl has 8 Tl at 3.28 Å.", "Formation energy: −1.006 eV per atom, from hcp Tl (space group P6_3/mmc) and Cl₂ molecules.", "Magnetism: no moments.", "r²SCAN had relaxed the crystal to 28.28 Å³ per atom.", "Band gap (HSEsol): 2.58 eV, direct, at X. Spin–orbit coupling, which is left out, may narrow this gap. In our tests on 202 insulators with thallium, pooled over methods from PBE and r²SCAN to hybrids and G₀W₀, it took 0.15 eV off the gap in the median, and up to 1.0. On this structure r²SCAN's gap is 2.40 eV, and direct."]}, "run_times": {"this_calculation": ["The learned potential PET-MAD, first guess at the structure, which DFT may not use (2 atoms): 14 s on 4 vCPUs (AMD EPYC).", "r²SCAN single point, 3 runs (2 atoms): from 1 s (686 k-points) to 2 s (5×5×5 k-mesh) on 4 vCPUs, summing to 5 s.", "r²SCAN relaxation, 2 runs (2 atoms): 2 s (256 k-points, 4 steps) and 3 s (686 k-points, 3 steps) on 4 vCPUs (AMD EPYC).", "HSEsol relaxation (2 atoms, 5×5×5 k-mesh, 5 steps): 59 s on 16 vCPUs (AMD EPYC).", "r²SCAN single point with band energies, 2 runs (2 atoms, 256 k-points): 1 s (bands at 74 k-points) and 2 s (bands at 16 k-points) on 4 vCPUs.", "HSEsol single point with band energies (2 atoms, 256 k-points, bands at 1 k-point): 18 s on 16 vCPUs (AMD EPYC).", "Together these used 22 vCPU-minutes."]}}